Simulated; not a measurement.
{"material": "amorphous As₃₃Te₆₇", "nominal_atomic_percent": {"As": 33.0, "Te": 67.0}, "how_its_cells_were_made": "A learned potential (a NEP) cooled 6 melts of about 100 atoms (starting temperature 1200 K) at 0.7 K/ps, under 0.3 GPa, and another, PET-MAD, annealed them. VASP, in r²SCAN+rVV10 without spin, then relaxed each glass's atoms and volume at 0 K. The melts were cooled under a load, which was chosen to bring six trial glasses near their measured densities. So fast a quench leaves more disorder than a real glass has, and the composition may really crystallise or unmix.", "cell": "Number 2 of 6. One cell's values scatter about the glass's.", "atoms_in_the_cell": {"As": 34, "Te": 69}, "structure": {"method": "A learned potential's quench, last relaxed in r²SCAN+rVV10 by our DFT code.", "cubic_cell_side_angstrom": 15.174, "positions_angstrom": {"As": [[3.37, 6.0, 9.11], [0.6, 5.2, 4.22], [8.52, 12.34, 4.66], [12.43, 9.02, 15.1], [14.63, 12.37, 5.53], [6.1, 11.38, 7.5], [10.56, 2.58, 4.6], [8.5, 11.1, 8.12], [1.6, 2.97, 3.72], [1.74, 11.82, 4.76], [2.13, 10.38, 0.94], [1.25, 13.11, 10.84], [3.99, 3.42, 4.41], [3.94, 2.03, 1.19], [10.29, 12.3, 14.06], [10.92, 14.59, 14.93], [7.8, 4.24, 13.69], [6.54, 10.86, 5.14], [1.65, 5.83, 6.35], [12.9, 2.16, 5.31], [9.14, 13.15, 6.9], [8.42, 3.97, 11.25], [5.02, 4.01, 2.19], [9.6, 14.02, 1.8], [6.57, 7.94, 14.14], [2.79, 3.67, 9.72], [9.49, 9.72, 11.97], [0.27, 15.15, 7.88], [12.16, 2.84, 11.57], [2.66, 9.59, 7.86], [5.73, 10.06, 11.0], [10.18, 4.88, 14.15], [0.51, 12.74, 8.5], [7.97, 8.92, 5.73]], "Te": [[3.02, 9.93, 10.7], [9.82, 1.79, 10.91], [5.47, 14.31, 14.85], [5.18, 8.78, 7.49], [4.51, 14.42, 3.98], [13.66, 3.82, 14.4], [7.17, 7.3, 3.77], [13.45, 14.28, 0.32], [14.36, 9.83, 2.29], [1.59, 12.59, 2.16], [4.57, 2.31, 13.81], [13.85, 3.09, 9.45], [1.83, 3.32, 7.31], [14.45, 8.14, 13.6], [6.2, 10.48, 13.53], [12.65, 11.24, 13.62], [10.27, 7.92, 13.9], [2.93, 7.2, 11.46], [3.02, 12.24, 7.79], [8.94, 7.89, 1.6], [6.25, 2.89, 10.21], [10.09, 10.22, 4.74], [12.67, 15.08, 7.65], [5.81, 5.1, 8.62], [12.99, 11.99, 3.44], [13.25, 1.06, 2.81], [10.41, 5.31, 4.92], [10.91, 2.49, 15.1], [6.84, 14.36, 7.49], [13.36, 5.79, 1.44], [9.95, 11.38, 1.36], [0.72, 3.91, 11.41], [0.15, 6.94, 10.09], [8.55, 12.41, 10.42], [11.24, 8.38, 8.5], [6.71, 0.61, 5.1], [2.73, 14.3, 14.31], [3.88, 6.0, 5.01], [4.21, 7.34, 0.11], [7.72, 4.5, 5.34], [13.47, 4.73, 5.48], [3.05, 15.1, 10.8], [12.33, 14.23, 11.66], [1.91, 3.75, 1.18], [11.98, 9.77, 10.93], [5.86, 12.84, 10.84], [3.39, 0.43, 8.12], [14.96, 0.03, 11.35], [8.04, 1.93, 14.94], [10.14, 5.24, 1.59], [11.1, 14.7, 3.92], [0.6, 7.09, 0.62], [9.06, 2.27, 6.72], [0.58, 14.76, 5.27], [7.46, 3.0, 2.64], [15.11, 1.64, 0.19], [8.68, 7.96, 10.2], [6.19, 7.13, 11.66], [5.68, 12.91, 2.03], [12.12, 12.89, 9.26], [11.6, 5.43, 11.6], [12.6, 5.84, 8.89], [14.89, 9.52, 9.14], [1.58, 9.11, 5.13], [12.92, 7.87, 3.65], [2.23, 11.65, 13.77], [14.23, 8.84, 6.32], [3.16, 4.64, 13.33], [4.49, 9.52, 1.82]]}}, "density": {"method": "The volume that VASP's r²SCAN+rVV10 gave after the learned potential's quench.", "known_error": "It was about 4% under the measured density in 32 chalcogenide glasses and films.", "g_per_cm3": 5.39}, "thermal_conductivity": {"method": "Calculated by the harmonic theory of Allen and Feldman, in r²SCAN+rVV10 without spin, by our plane-wave PAW DFT code. That relaxed the cell's atoms again at its volume, to 0.003 eV/Å, and found its force constants by perturbation theory, at 300 eV and Γ. They were interpolated to 4×4×4 wavevectors. The long-ranged forces of the Born charges are left out in this cell, and the levels there are smeared by 0.05 eV. A mode's diffusivity sums its couplings to the others by the heat flux, and we gave that sum's delta function a Gaussian's standard deviation of 0.28 meV, which is four spacings of the lower half of the modes. The modes have Bose–Einstein statistics, and the structure is frozen at every temperature. Anharmonicity, the long free paths of sound waves, any electrons' heat and a film's interfaces are left out.", "known_error": "It usually reads low, and it failed its check on changes. For about 35 chalcogenide glasses and films at room temperature, it gave a median of about 0.75 of the measured value, and 0.6 to 1.15 for eight in ten. Most bulk selenides read about 0.7, as did Ge₂Sb₂Te₅, the best-measured film, while one laboratory's films and two Te-rich glasses mostly read high. It followed the changes among bulk Ge–Ga–Se glasses, but among like tellurides it did worse than assuming none. Other temperatures are unchecked, and many such glasses soften or crystallise below 600 K.", "cautions": ["Some of these results are doubtful; see the notes after them."], "at_300_k_w_per_m_k": 0.136, "along_x_y_and_z_at_300_k_w_per_m_k": [0.145, 0.123, 0.14], "by_temperature_w_per_m_k": {"100 K": 0.128, "150 K": 0.133, "200 K": 0.135, "250 K": 0.135, "300 K": 0.136, "400 K": 0.136, "500 K": 0.137, "600 K": 0.137}, "notes_on_the_results": {"cautions": ["In this cell, some interpolated modes away from Γ are imaginary, and are left out.", "Its response to a field was very uneven, or off by over 10% by the program's estimate, so it was run again without the field."]}}, "run_times": ["r²SCAN+rVV10 relaxation, perturbation theory with a field and Allen–Feldman sums in our DFT code (103 atoms): 3,644 s on 16 vCPUs (AMD EPYC).", "r²SCAN+rVV10 relaxation, perturbation theory and Allen–Feldman sums in our DFT code (103 atoms): 3,242 s on 16 vCPUs (AMD EPYC)."]}